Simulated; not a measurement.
{"title": "On bare bixbyite In₂O₃(111), one In atom takes 3 SCH₃", "sort": "removal by an acid", "process": "A model of a step in thermal atomic layer etching. Materials and reagents are varied systematically, so this pair needn't be a known or workable etch.", "surface": "bare bixbyite In₂O₃(111). The reacting atom is one of the top In atoms, chosen for its low coordination. It starts with 5 O as neighbours.", "notation": "Each energy is that of its equation's right side less the left, so it's negative where energy is released. What isn't in square brackets is a gas.", "series": [{"series": "On oxides, a metal atom takes 3 SCH₃", "what_changes": "the surface", "here": "bare bixbyite In₂O₃(111)"}, {"series": "On the (111) face of a bixbyite oxide, a metal atom takes 3 SCH₃", "what_changes": "the compound", "here": "In₂O₃"}, {"series": "On bare bixbyite In₂O₃(111), one In atom takes 3 of an anionic ligand", "what_changes": "the ligand", "here": "SCH₃"}, {"series": "On bare bixbyite In₂O₃(111), one In atom takes one SCH₃ after another", "what_changes": "their number", "here": 3}, {"series": "On oxides, a metal atom takes as many SCH₃ as its valence", "what_changes": "the surface", "here": "bare bixbyite In₂O₃(111)"}], "method": {"slab": "The slab was cut from the bulk crystal, with 3 trilayers, of which the lowest is held. Its back is bare and relaxed. For this record DFT relaxed all but the 40 held atoms of the slab's 120 (In₄₈O₇₂), in a periodic cell of 14.32 by 14.32 Å at 120° (1.78 nm²) that is 27.5 Å high.", "dft": "Plane-wave PAW DFT in our DFT code, with a cutoff of 570 eV (around which the plane waves fade out), the Γ point alone, Gaussian smearing of 0.02 eV and a dipole correction. Each gas is one molecule in a box, at the same cutoff. Structures were converged on r²SCAN+rVV10's own forces, to 0.03 eV/Å unless a doubt says otherwise, by our optimiser, in which a learned potential only chooses the next point. Each energy is then a single point with a search for lower electronic states, magnetic ones included. The values in HSE06-D3(BJ), rev-vdW-DF2, RPBE and ωB97M-V are such single points on r²SCAN+rVV10's structures, and not those methods' own minima or saddles. RPBE has no dispersion term, so can put a state that dispersion binds, as it does a large adsorbed molecule, far too high.", "search": "Each changed surface was searched with the potential PET-MAD-S 1.6, learned from r²SCAN without spin, with D3(BJ) added, in 480 to 624 relaxations from random starts, short hot dynamics, ligands placed anew, hops of anions and hops of protons. Only forms in which every ligand is whole and bonded to the reacting atom, and no other metal atom has moved by over 1.6 Å, were counted. Those counts include a deeper search, from new starts and with more moves of anions, for the surface with 2 SCH₃ on its In atom and 2 H on its O atoms, the surface with 3 SCH₃ on its In atom and 3 H on its O atoms and the surface without its In atom and with 3 H in its place. The vacancy was also searched without the limit on moves, which gained 0.1 eV at most. More starts were then made from these states' forms and their relatives' (with other ligands, or more or fewer, on this slab or a like one), and most were first relaxed and ranked with a second learned potential. Such a start led DFT to the given form of [the surface with 2 SCH₃ on its In atom and 2 H on its O atoms] and [the surface with 3 SCH₃ on its In atom and 3 H on its O atoms]. This record's counts and times leave out that ranking, and the starts that weren't kept. Molecules' shapes and spins were searched with the learned potential OrbMol-v2. DFT relaxed the lowest one or few of each, and its own lowest is given. A lower form may exist.", "crystal": "The bulk crystal is In₂O₃ in the space group Ia-3, relaxed in r²SCAN+rVV10, with a 3×3×3 mesh of k-points."}, "known_errors": ["This sort missed our check against whether acetylacetone etches oxide powders continuously, a little or not at all, which tests only an order. Over 9 cases, the energy of an atom's whole removal from one flat face in r²SCAN+rVV10 put 7 of 20 like pairs (35%) in the measured order, where the mark was 75% and chance gives 50%. So these energies alone don't tell which oxides an acid etches. No other acid was tested. Split afterwards, 4 of 6 pairs of one valence were right, but only 3 of the other 14. The likely reason is that these energies lack the entropy of the gas that is used up, and so favour a metal that takes more ligands.", "A search with twice the effort and another seed led DFT to a form of one of the changed surfaces over 0.1 eV lower in 11 of 46 repeated cases (by up to 1.33 eV). Those repeats were made without any deeper search. On halides, slabs with 1.5 to 2.1 times the atoms changed 12 cases' energies by 0.076 eV on average (2.1% of their mean size), and by at most 0.22. VASP, on the same structures and where it found the same total moments, changed 26 cases' energies by 0.035 eV on average (1.3% of their mean size), and by at most 0.18. A finer k-mesh changed 24 cases' energies by 0.007 eV on average (0.2% of their mean size), and by at most 0.08.", "With two or more ligands on the atom, one search alone can miss a far lower form. ", "Molecules and crystals passed our check of the changes between like cases, against measured or tabulated enthalpies, which include the vibrations that these energies lack. r²SCAN+rVV10's mean errors, with their shares of the enthalpies' mean size, were 0.17 eV (5%) for 19 sublimations of halides, 0.10 eV (9%) for 13 gaseous dimers and adducts, 0.31 eV (33%) for 9 gas reactions that each exchange two to four F for Cl (half of it from InF₃ alone) and 0.33 eV (35%) for 4 reactions that form gaseous acetylacetonates. In the first two groups its values mostly lie above the enthalpies. On r²SCAN+rVV10's structures the four shares were 4, 8, 50 and 52% in HSE06-D3(BJ); 11, 10, 39 and 46% in rev-vdW-DF2; 43, 42, 41 and 53% in RPBE; 4, 5, 35 and 24% in ωB97M-V.", "Energies are electronic ones, extrapolated to no smearing, with no zero-point, thermal or entropy terms and no spin–orbit coupling. They hold for this slab and coverage, and the slab's size wasn't varied for this case.", "These are differences between minima. No barrier was calculated, nor any decomposition of the ligands, and each gas is the one written molecule, though some would condense or form larger ones."], "values": [{"quantity": "energy to take up the last ligand from its acid", "definition": "[the surface with 2 SCH₃ on its In atom and 2 H on its O atoms] + CH₃SH → [the surface with 3 SCH₃ on its In atom and 3 H on its O atoms]", "eV": {"r²SCAN+rVV10": -1.08, "HSE06-D3(BJ)": -1.18, "rev-vdW-DF2": -0.9, "RPBE": -0.09}, "agreement": "The 3 methods with dispersion agree on the sign, and span 0.28 eV, or 26% of r²SCAN+rVV10's value. RPBE, without dispersion, has the same sign as r²SCAN+rVV10."}, {"quantity": "energy for the atom to leave with its ligands", "definition": "[the surface with 3 SCH₃ on its In atom and 3 H on its O atoms] → [the surface without its In atom and with 3 H in its place] + In(SCH₃)₃", "eV": {"r²SCAN+rVV10": 3.93, "HSE06-D3(BJ)": 4.04, "rev-vdW-DF2": 3.01}}, {"quantity": "energy of the whole removal from this site", "definition": "[the starting surface] + 3 CH₃SH → [the surface without its In atom and with 3 H in its place] + In(SCH₃)₃", "eV": {"r²SCAN+rVV10": -0.44, "HSE06-D3(BJ)": -0.66, "rev-vdW-DF2": -0.53, "RPBE": -0.63, "ωB97M-V": -0.41}, "agreement": "The 4 methods with dispersion agree on the sign, and span 0.25 eV, or 57% of r²SCAN+rVV10's value. RPBE, without dispersion, has the same sign as r²SCAN+rVV10."}, {"quantity": "energy of the whole removal from the bulk crystal", "definition": "[one In atom's share of the bulk crystal] + 3 CH₃SH → In(SCH₃)₃ + 1.5 H₂O", "eV": {"r²SCAN+rVV10": 0.8, "HSE06-D3(BJ)": 0.48, "rev-vdW-DF2": 0.39, "RPBE": -0.32, "ωB97M-V": 0.77}, "agreement": "The 4 methods with dispersion agree on the sign, and span 0.41 eV, or 51% of r²SCAN+rVV10's value. RPBE, without dispersion, has the opposite sign to r²SCAN+rVV10."}], "notes": ["In the search for the surface with 2 SCH₃ on its In atom and 2 H on its O atoms, the learned potential met a form 0.62 eV below the given one, in which a ligand was no longer bonded to the reacting atom, and which DFT didn't calculate. That form was passed over, so the state may be metastable.", "With 2 SCH₃, 1 of the surface's own O has changed site. That state's energy includes this, on which the methods can differ much.", "In the search for the surface with 3 SCH₃ on its In atom and 3 H on its O atoms, the learned potential met a form 0.46 eV below the given one, in which a ligand was no longer bonded to the reacting atom, and which DFT didn't calculate. That form was passed over, so the state may be metastable.", "With 3 SCH₃, 2 of the surface's own O have changed site. That state's energy includes this, on which the methods can differ much."], "states": {"about": "All of these are r²SCAN+rVV10's, unless a key names another method. An atom's number is its place in the cell, and a bonded neighbour is any atom within about 1.3 times the sum of the covalent radii. A slab's gap and edges are those of the whole thin slab at its k-points, surface states and underside included, so they aren't the material's own. Where a molecule has no bound empty level, its LUMO is a state of its box. The dipole is the whole cell's, and is positive where its positive end is on top. Numbers differ from state to state. Positions are those of the reacting atom, its ligands and their bonded neighbours, or of the atoms around a vacancy, with the vacuum along +z.", "each": [{"state": "the starting surface", "formula": "In₄₈O₇₂", "bonded_neighbours_Å": {"In107": "O116 2.10, O78 2.13, O109 2.13, O110 2.15, O89 2.30"}, "bonds_that_tie_it_to_the_surface_Å": {"In107": [2.1, 2.13, 2.13, 2.15, 2.3]}, "bader_charges_e": {"In107": 1.91}, "gap_eV": {"r²SCAN+rVV10": 1.42, "HSE06-D3(BJ)": 2.39}, "band_edges_from_the_vacuum_eV": {"r²SCAN+rVV10": {"highest_filled": -6.51, "lowest_empty": -5.09}, "HSE06-D3(BJ)": {"highest_filled": -7.19, "lowest_empty": -4.8}}, "dipole_e_Å": 0.0, "positions_Å": "O78 5.51 3.12 10.99; O89 3.23 4.23 12.35; In107 5.17 3.21 13.09; O109 6.97 2.15 13.48; O110 5.53 5.29 13.48; O116 3.66 1.83 13.58"}, {"state": "the surface with 2 SCH₃ on its In atom and 2 H on its O atoms", "formula": "In₄₈C₂H₈S₂O₇₂", "other_starts_relaxed_by_dft_lie_higher_by_eV": [0.61, 0.88, 0.93, 1.05, 1.19], "bonded_neighbours_Å": {"In107": "O110 2.11, O116 2.12, O89 2.19, O78 2.20, S123 2.58, S128 2.85", "H121": "O119 0.96", "H122": "O109 0.96"}, "bonds_that_tie_it_to_the_surface_Å": {"In107": [2.11, 2.12, 2.19, 2.2]}, "ligands'_bonds_to_metal_atoms_Å": ["SCH₃: S123–In99 2.67, S123–In106 2.58, S123–In107 2.58", "SCH₃: S128–In102 2.60, S128–In107 2.85"], "rise_from_its_starting_place_Å": 0.11, "bader_charges_e": {"In107": 1.82, "S123": -0.53, "S128": -0.48, "sum over the ligands": -0.93}, "gap_eV": {"r²SCAN+rVV10": 1.16, "HSE06-D3(BJ)": 1.86}, "dipole_e_Å": 0.59}, {"state": "the surface with 3 SCH₃ on its In atom and 3 H on its O atoms", "formula": "In₄₈C₃H₁₂S₃O₇₂", "other_starts_relaxed_by_dft_lie_higher_by_eV": [0.5, 0.57, 0.58, 1.05, 1.06, 1.2, 1.22], "bonded_neighbours_Å": {"In107": "O110 2.06, O89 2.17, O78 2.19, S134 2.60, S129 2.60, S124 2.81", "H121": "O116 0.96", "H122": "O118 0.96", "H123": "O109 0.96"}, "bonds_that_tie_it_to_the_surface_Å": {"In107": [2.06, 2.17, 2.19]}, "ligands'_bonds_to_metal_atoms_Å": ["SCH₃: S124–In102 2.65, S124–In107 2.81", "SCH₃: S129–In93 2.55, S129–In105 2.66, S129–In107 2.60", "SCH₃: S134–In99 2.84, S134–In106 2.54, S134–In107 2.60"], "rise_from_its_starting_place_Å": 0.17, "bader_charges_e": {"In107": 1.73, "S124": -0.49, "S129": -0.53, "S134": -0.55, "sum over the ligands": -1.39}, "gap_eV": {"r²SCAN+rVV10": 1.08, "HSE06-D3(BJ)": 1.76}, "band_edges_from_the_vacuum_eV": {"r²SCAN+rVV10": {"highest_filled": -5.11, "lowest_empty": -4.03}, "HSE06-D3(BJ)": {"highest_filled": -5.55, "lowest_empty": -3.79}}, "dipole_e_Å": 0.95, "positions_Å": "O78 5.56 3.09 11.18; O89 3.18 4.12 12.37; In93 3.36 -0.26 12.78; In99 7.36 -0.23 12.96; In102 3.55 6.26 13.10; In105 1.55 3.04 13.24; In106 9.18 3.04 13.02; In107 5.08 3.57 13.26; O109 9.12 -0.73 14.28; O110 5.62 5.54 13.10; O116 0.91 4.90 14.35; O118 -1.75 -0.97 14.05; H121 0.33 4.63 15.07; H122 -1.68 -1.09 15.00; H123 9.07 -0.78 15.24; S124 4.20 5.15 15.41; C125 2.88 4.61 16.55; H126 2.38 3.71 16.21; H127 3.34 4.43 17.52; H128 2.14 5.40 16.65; S129 3.58 1.74 14.35; C130 4.07 1.22 16.01; H131 3.27 0.61 16.42; H132 4.98 0.62 15.92; H133 4.23 2.10 16.62; S134 7.10 2.28 14.25; C135 7.38 2.84 15.97; H136 7.53 3.92 15.95; H137 6.52 2.60 16.57; H138 8.28 2.35 16.35"}, {"state": "CH₃SH", "formula": "CH₄S", "bonded_neighbours_Å": {"H1": "S2 1.34"}, "bader_charges_e": {"H1": -0.06, "S2": 0.02}}, {"state": "the surface without its In atom and with 3 H in its place", "formula": "In₄₇H₃O₇₂", "other_starts_relaxed_by_dft_lie_higher_by_eV": [0.07, 0.17], "bonded_neighbours_Å": {"H120": "O108 1.00", "H121": "O109 0.97", "H122": "O115 0.96", "O108": "H120 1.00, In106 2.19, In99 2.20", "O78": "In60 2.15, In55 2.18, In63 2.21", "O89": "In102 2.10, In105 2.11, In63 2.19", "O109": "H121 0.97, In104 2.14, In102 2.18", "O115": "H122 0.96, In93 2.16, In105 2.16"}, "gap_eV": {"r²SCAN+rVV10": 1.46, "HSE06-D3(BJ)": 2.44}, "dipole_e_Å": 0.03, "positions_Å": "O78 5.58 3.09 11.04; O89 3.15 4.25 12.43; O108 6.95 2.18 13.29; O109 5.50 5.57 13.58; O115 3.37 1.67 13.91; H120 6.40 2.57 12.55; H121 5.46 4.63 13.36; H122 4.22 2.13 13.91"}, {"state": "In(SCH₃)₃", "formula": "InC₃H₉S₃", "other_starts_relaxed_by_dft_lie_higher_by_eV": [0.09], "bonded_neighbours_Å": {"In1": "S12 2.38, S7 2.38, S2 2.38"}, "bader_charges_e": {"In1": 1.21, "S2": -0.45, "S7": -0.45, "S12": -0.45}, "homo_lumo_gap_eV": {"r²SCAN+rVV10": 3.94, "HSE06-D3(BJ)": 4.68}, "positions_Å": "In1 9.04 9.48 9.79; S2 8.24 9.39 12.03; C3 7.01 10.75 11.98; H4 6.59 10.82 12.98; H5 7.48 11.70 11.72; H6 6.21 10.52 11.28; S7 8.16 11.09 8.28; C8 9.14 10.68 6.79; H9 8.83 11.38 6.01; H10 10.21 10.81 6.96; H11 8.94 9.67 6.45; S12 10.74 7.97 9.07; C13 11.00 7.03 10.62; H14 10.10 6.49 10.91; H15 11.32 7.68 11.43; H16 11.79 6.31 10.41"}, {"state": "H₂O", "formula": "H₂O", "bonded_neighbours_Å": {"H1": "O2 0.96"}, "bader_charges_e": {"H1": 0.57, "O2": -1.14}}]}, "run_times": ["r²SCAN+rVV10 relaxation in our DFT code, with the learned potential PET-MAD choosing the steps, 23 runs (120 to 138 atoms): 43 to 513 s each on 16 vCPUs (AMD EPYC, AMD EPYC 9755, Intel Xeon).", "r²SCAN+rVV10 single point in our DFT code, with a search for lower electronic states, 23 runs (120 to 138 atoms): 70 to 776 s each on 16 vCPUs (AMD EPYC, AMD EPYC 9755, Intel Xeon, Intel Xeon 6975P-C).", "search for low forms with the learned potential PET-MAD and D3(BJ), 8 runs (122 to 138 atoms): 1,105 to 7,483 s each on 16 vCPUs (AMD EPYC, Intel Xeon).", "search for low forms with the learned potential PET-MAD and D3(BJ), 2 runs (120 to 122 atoms): 1,525 to 2,192 s each on 32 vCPUs (AMD EPYC).", "rev-vdW-DF2 single point in our DFT code, with a search for lower electronic states, 5 runs (120 to 138 atoms): 56 to 161 s each on 16 vCPUs (AMD EPYC, AMD EPYC 9755).", "RPBE single point in our DFT code, with a search for lower electronic states, 5 runs (120 to 138 atoms): 35 to 111 s each on 16 vCPUs (AMD EPYC, AMD EPYC 9755).", "HSE06-D3(BJ) single point in our DFT code, with a search for lower electronic states, 4 runs (120 to 138 atoms): 15 to 20 s each on one H100.", "ωB97M-V single point in our DFT code, with a search for lower electronic states, 2 runs (120 to 122 atoms): 31 to 50 s each on one H200.", "search for a molecule's low forms with the learned potential OrbMol-v2, 3 runs (3 to 16 atoms): 8 to 66 s each on 8 vCPUs (AMD EPYC, Intel Xeon).", "r²SCAN+rVV10 relaxation of a molecule in our DFT code, with the learned potential OrbMol-v2 choosing the steps, 4 runs (3 to 16 atoms): 14 to 67 s each on 16 vCPUs (AMD EPYC, Intel Xeon).", "r²SCAN+rVV10 single point of a molecule in our DFT code, with a search for lower electronic states, 3 runs (3 to 16 atoms): 32 to 56 s each on 8 vCPUs (AMD EPYC).", "rev-vdW-DF2 single point of a molecule in our DFT code, with a search for lower electronic states, 2 runs (3 to 6 atoms): 18 to 25 s each on 8 vCPUs (AMD EPYC).", "RPBE single point of a molecule in our DFT code, with a search for lower electronic states, 2 runs (3 to 6 atoms): 11 to 13 s each on 8 vCPUs (AMD EPYC).", "HSE06-D3(BJ) single point of a molecule in our DFT code, with a search for lower electronic states, 2 runs (3 to 6 atoms): 20 to 25 s each on 8 vCPUs (AMD EPYC).", "ωB97M-V single point of a molecule in our DFT code, with a search for lower electronic states, 2 runs (3 to 6 atoms): 66 to 85 s each on 8 vCPUs (AMD EPYC).", "HSE06-D3(BJ) single point in our DFT code, with a search for lower electronic states (122 atoms): 17 s on one H200.", "ωB97M-V single point in our DFT code, with a search for lower electronic states (122 atoms): 39 s on one H100.", "r²SCAN+rVV10 single point of a molecule in our DFT code, with a search for lower electronic states (16 atoms): 47 s on 16 vCPUs (AMD EPYC).", "rev-vdW-DF2 single point of a molecule in our DFT code, with a search for lower electronic states (16 atoms): 43 s on 16 vCPUs (AMD EPYC 9R45).", "RPBE single point of a molecule in our DFT code, with a search for lower electronic states (16 atoms): 65 s on 16 vCPUs (Intel Xeon).", "HSE06-D3(BJ) single point of a molecule in our DFT code, with a search for lower electronic states (16 atoms): 95 s on 16 vCPUs (Intel Xeon).", "ωB97M-V single point of a molecule in our DFT code, with a search for lower electronic states (16 atoms): 362 s on 16 vCPUs (Intel Xeon).", "r²SCAN+rVV10 single point of the bulk crystal in our DFT code, with a search for lower electronic states (40 atoms): 20 s on 16 vCPUs (AMD EPYC).", "rev-vdW-DF2 single point of the bulk crystal in our DFT code, with a search for lower electronic states (40 atoms): 20 s on 16 vCPUs (Intel Xeon).", "RPBE single point of the bulk crystal in our DFT code, with a search for lower electronic states (40 atoms): 14 s on 16 vCPUs (Intel Xeon).", "HSE06-D3(BJ) single point of the bulk crystal in our DFT code, with a search for lower electronic states (40 atoms): 23 s on one H100.", "ωB97M-V single point of the bulk crystal in our DFT code, with a search for lower electronic states (40 atoms): 45 s on one H200."]}